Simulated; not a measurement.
{"formula": "Ca4Sb2S", "space_group": "I-42d", "property": "surface energy and band edges", "of": {"face": "(1 1 0)", "termination": "Ca, with CaSb at 0.76 Å beneath it as cut"}, "method": {"name": "r²SCAN+rVV10 on a slab", "program": "dft"}, "notes": ["The cut parts a slightly buckled plane of atoms, and a face that ends in the whole plane can have very different values.", "The cut breaks 13.2 Ca–Sb (3.05 to 3.39 Å) and 3.3 Ca–S (2.94 Å) bonds per nm², besides 3.3 Ca–S (3.41 Å) contacts, for the two new faces together.", "The slab is bare and stoichiometric. A learned potential (PET-OMat) chose its cut and starting positions, from which r²SCAN+rVV10 relaxed it.", "The values leave out spin–orbit coupling.", "The remaining notes are on the crystal's structure and ground state.", "The gap in r²SCAN+rVV10 is typically 20 to 30% too narrow, by our tests.", "With spin–orbit coupling a gap in r²SCAN+rVV10 is usually too narrow, so it needn't be nearer the real one than the gap without."], "caution": "Some of these results are doubtful; see the notes after them.", "structure": {"cell": {"a": 9.103, "c": 9.419}, "sites": [["Ca", "16e", 0.071, 0.1903, 0.3041], ["Sb", "8d", 0.3724, 0.25, 0.125], ["S", "4a", 0, 0, 0]], "relaxed_in": "r²SCAN+rVV10", "starting_structure": "a calculated one from the Materials Project", "slab": {"atoms": 28, "thickness_A": 12.9, "surface_cell": {"a": 7.98, "b": 7.98, "gamma": 107.6}}}, "values": {"surface_energy_J_per_m2": null, "ionisation_energy_eV": null, "electron_affinity_eV": null}, "ground_state": {"method": "r²SCAN+rVV10", "program": "dft", "energy_above_hull_meV_per_atom": 68, "magnetic_order": "none"}, "notes_on_the_results": {"notes": ["More than 3.5 Å below the face, neighbouring atoms move 0.5 Å against each other as the slab relaxes, so it may no longer be a piece of this crystal. So its figures are unreliable, and none is given as a value."], "on_the_method": {"known_error": "None applies, since it gives no value."}}, "run_times": {"this_property": ["The learned potential PET-OMat, first guess at the structure, which DFT may not use (14 atoms): 7 s on 4 vCPUs (Intel Xeon).", "The learned potential PET-OMat, screening and relaxations of candidate slabs, 5 runs (at most 128 atoms): from 71 s (1 face) to 5.4 min (12 faces) on 16 vCPUs, summing to 12 min.", "r²SCAN+rVV10 single point, 32 runs: from 8 s (28 atoms, 9 k-points, cell with vacuum) to 8.9 min (140 atoms, 18 k-points, cell with vacuum) on 16 vCPUs, summing to 74 min.", "r²SCAN+rVV10 single point, 5 runs (14 atoms): from 17 s (54 k-points) to 51 s (42 k-points) on 4 vCPUs (Intel Xeon), summing to 2.7 min.", "r²SCAN+rVV10 relaxation in a fixed cell, 8 runs (cell with vacuum): from 19 s (42 atoms, 4 k-points, 5 steps) to 5.3 min (140 atoms, 6 k-points, 6 steps) on 16 vCPUs, summing to 12 min.", "r²SCAN+rVV10 single point with band energies, 3 runs (cell with vacuum): from 83 s (42 atoms, 16 k-points, bands at 20 k-points) to 7.3 min (140 atoms, 8 k-points, bands at 10 k-points) on 16 vCPUs (AMD EPYC), summing to 12 min.", "r²SCAN+rVV10 single point with band energies, 2 runs (14 atoms, bands at 1 k-point): 14 s (45 k-points) and 15 s (3×3×3 k-mesh) on 4 vCPUs (Intel Xeon).", "HSE06 single point, 4 runs: from 39 s (14 atoms, 45 k-points) to 5.0 min (56 atoms, 6 k-points, cell with vacuum) on 16 vCPUs, summing to 12 min.", "Together these used 33 vCPU-hours.", "These runs were for 9 cuts of its faces together."]}}